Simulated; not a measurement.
{"material": "amorphous SiO₂/largely crystalline HfO₂ with an oxide layer of 50% Be and 50% Ce", "family": "dipole layers between amorphous silica and largely crystalline hafnia", "design": {"dopant": "Be", "codopant": "Ce", "share": 50}, "added_cations_1e14_per_cm2": {"Be": 3.63, "Ce": 3.63}, "method": "Learned potentials made this structure. NEP89 quenched the two films, and PET-MAD relaxed them, and then, with every mass set to 25 u, melted the middle of the stack at 5000 K, held it at 3200 K for 4.5 ps, cooled it to 1400 K in 9 ps and then to 100 K, and relaxed it. r²SCAN at 500 eV (PAW, Γ point, dipole correction) then relaxed it for up to 12 steps, towards 0.12 eV/Å. Atoms tagged 0 stayed where the potentials put them, and those tagged 2 moved as one body. The undoped stacks' and crystalline oxides' values were calculated beforehand in the DFT code, with the same PAW files. A threshold shift is the vacuum step of a blank, which is the same stack with a layer of HfO₂, less this stack's.", "check_against_measurements": "This method missed its check: for six elements, differences between mean shifts were 0.32 V off, where 0.25 was allowed and predicting no change gives 0.44. That supports a large change's direction, and not its size. The other quantities are unchecked. No measured shift was compared for Be. No measured shift was compared for Ce.", "limits": "There is no silicon channel, gate metal or fixed charge, and the layer was put at the interface by hand. The potentials have no explicit long-range electrostatics. PET-MAD's energies favour large dipoles more than r²SCAN's do, so it probably exaggerates differences between layers. The slab's free faces can set its gap. The melt's height is fixed by an assumed volume for each oxide, which the added thickness mostly repeats.", "note": "This is one small glass. Its step scatters from glass to glass by 0.6 to 1.2 V, depending on the layer, so only the mean of many is a prediction. A state's shares are as the DFT code divides it among the atoms, and another division would give other shares.", "zero_of_the_shifts": "The blank only adds HfO₂ to HfO₂, which should shift nothing, yet its vacuum step lies 0.26 ± 0.05 V from that of the stack with no layer, for an unknown cause. So the zero of these shifts is unsure by about that much, and those from the blank were mostly more negative than the measured ones.", "threshold_shift_of_all_cells_V": {"mean": -0.338, "standard_error": 0.061, "cells": 125, "mean_from_the_stack_with_no_layer": -0.088}, "r2SCAN": {"vacuum_step_hafnia_less_silica_eV": -0.798, "slab_gap_eV": 1.317, "highest_filled_state_shares": {"Si": 0.01, "O": 0.92, "Hf": 0.03, "Be": 0.03, "Ce": 0.01}, "lowest_empty_state_shares": {"Si": 0.0, "O": 0.04, "Hf": 0.0, "Be": 0.0, "Ce": 0.96}, "threshold_shift_V": -0.981, "largest_force_left_eV_per_angstrom": 0.216, "dopants": {"Be": {"effective_coordination_number": 3.51, "oxygen_bond_angstrom": 1.62, "share_of_its_oxygens_on_Si": 0.33, "share_of_its_oxygens_on_Hf": 0.58}, "Ce": {"effective_coordination_number": 4.99, "oxygen_bond_angstrom": 2.231, "share_of_its_oxygens_on_Si": 0.28, "share_of_its_oxygens_on_Hf": 0.61}}, "Si_O_Si_bridges": 44, "oxygens_on_one_Si": 8, "O_O_bonds": 0}, "structure_from_the_learned_potentials": {"cell_angstrom": [10.5, 10.5, 29.0], "elements": "Si O O Si O O O O O O O O O O Si O O O O Si O Si O Si O O O Si O O Si O Si Si O O O O O Si O O Si Si Si Si Si O O O O O O Si Si O O O Si Si Si Si O O O O O O Si Si O O O O O Hf O O Hf Hf O O O Hf Hf O Hf O Hf O O Hf O O O O O O O O O O Hf Hf O Hf O Hf Hf Hf O O Hf O O O O O O O O Hf O O O O O O Hf O O Hf O Hf Hf O Hf O Hf Hf Hf O O O O O Be Ce O Be Ce O O Ce Ce Be O O O Be O O O O", "tags": "01100000110010110111111101010010011001101110101111100110110000110000011012222112121222122211122222122121112111112111221112112121122211112221212211111111111111111111", "positions_angstrom": [[5.218, 5.362, 8.218], [2.382, 8.003, 12.32], [8.368, 3.797, 9.683], [4.324, 3.213, 6.329], [1.137, 1.319, 6.144], [6.629, 0.207, 6.347], [0.399, 10.289, 8.299], [4.559, 6.758, 7.659], [0.425, 4.371, 9.897], [3.017, 1.094, 12.949], [2.836, 3.386, 5.687], [2.194, 7.564, 6.874], [1.034, 8.336, 10.048], [7.838, 1.337, 8.464], [1.021, 2.865, 9.477], [9.135, 6.286, 10.348], [4.456, 1.588, 6.457], [9.016, 8.955, 9.959], [5.555, 6.77, 12.018], [8.227, 1.487, 12.621], [5.288, 5.409, 9.8], [4.455, 9.788, 9.648], [3.591, 0.261, 10.578], [5.82, 3.388, 13.422], [0.028, 6.51, 5.726], [8.466, 0.05, 13.264], [10.154, 7.907, 7.88], [1.13, 8.7, 11.627], [5.563, 3.87, 5.453], [4.366, 4.037, 7.751], [2.426, 0.882, 11.488], [4.326, 9.26, 6.506], [7.028, 4.199, 6.154], [9.461, 4.985, 9.38], [8.863, 5.854, 13.485], [3.38, 8.829, 8.871], [7.637, 2.713, 6.363], [5.549, 8.925, 10.464], [4.42, 2.87, 14.039], [1.472, 2.885, 6.423], [3.367, 5.563, 11.713], [7.641, 8.047, 11.947], [5.999, 8.315, 11.917], [0.607, 7.782, 6.556], [2.701, 6.481, 12.906], [0.201, 0.11, 6.677], [8.947, 7.767, 11.081], [5.581, 4.1, 11.99], [1.192, 10.319, 11.68], [7.604, 3.424, 17.138], [5.492, 9.223, 13.081], [1.792, 2.91, 8.015], [9.182, 0.542, 6.366], [4.944, 5.446, 11.38], [8.57, 2.152, 9.648], [9.522, 5.233, 7.776], [6.858, 2.15, 13.238], [1.897, 2.247, 10.709], [10.381, 8.952, 9.112], [7.81, 1.194, 6.862], [5.103, 0.162, 6.899], [3.623, 8.076, 7.445], [10.164, 1.993, 9.38], [8.054, 1.475, 10.999], [5.194, 0.178, 8.506], [0.514, 9.245, 5.842], [6.644, 5.122, 7.45], [0.252, 3.848, 5.95], [9.777, 5.136, 6.188], [3.672, 1.462, 14.402], [1.244, 5.801, 13.071], [8.309, 4.967, 5.467], [0.553, 6.845, 18.638], [5.456, 8.489, 21.723], [5.458, 5.77, 21.538], [1.96, 7.024, 23.12], [1.959, 5.771, 21.538], [6.767, 10.141, 17.611], [8.961, 6.496, 19.349], [5.454, 1.769, 23.112], [5.031, 3.472, 16.677], [3.705, 0.476, 23.476], [3.627, 10.024, 19.988], [7.206, 9.607, 22.009], [0.207, 4.362, 22.026], [1.954, 3.244, 21.73], [3.749, 3.216, 18.167], [7.203, 2.916, 23.546], [8.953, 1.769, 23.114], [8.956, 3.247, 21.733], [7.244, 9.701, 20.0], [8.834, 3.432, 18.864], [5.113, 1.613, 18.506], [7.205, 8.171, 23.542], [1.95, 0.521, 21.525], [8.96, 5.775, 21.544], [8.953, 0.522, 21.525], [1.958, 8.491, 21.722], [3.287, 7.078, 19.346], [0.204, 2.916, 23.547], [5.455, 0.518, 21.524], [10.339, 3.02, 17.462], [3.706, 4.359, 22.018], [1.834, 0.227, 19.309], [10.283, 9.249, 15.382], [0.358, 4.912, 16.739], [3.708, 8.173, 23.541], [1.907, 5.635, 19.434], [0.628, 8.383, 17.058], [6.581, 4.916, 16.34], [7.116, 7.177, 19.273], [2.159, 4.612, 17.683], [5.457, 7.023, 23.121], [3.847, 4.521, 19.761], [7.262, 9.267, 15.203], [4.969, 8.486, 18.392], [7.203, 0.474, 23.481], [3.71, 5.728, 23.493], [9.07, 5.301, 17.784], [2.598, 7.484, 16.67], [0.061, 4.542, 19.891], [3.707, 9.607, 22.005], [7.501, 4.576, 19.862], [8.255, 1.556, 18.809], [7.207, 5.728, 23.499], [2.218, 9.293, 18.052], [8.957, 8.494, 21.731], [4.911, 8.354, 15.622], [8.938, 10.193, 18.974], [5.457, 3.243, 21.727], [0.214, 5.728, 23.502], [1.953, 1.769, 23.113], [10.499, 6.722, 15.886], [5.477, 10.329, 19.32], [6.428, 8.206, 16.858], [7.494, 6.718, 15.963], [0.208, 9.609, 22.007], [0.202, 0.474, 23.482], [8.959, 7.026, 23.127], [5.25, 6.495, 19.437], [7.206, 4.361, 22.024], [9.138, 8.342, 18.086], [3.704, 2.917, 23.542], [0.211, 8.172, 23.54], [3.499, 6.589, 14.254], [0.311, 3.855, 15.073], [3.283, 8.115, 18.026], [0.247, 1.519, 15.949], [9.522, 2.428, 12.936], [8.186, 10.437, 14.754], [9.019, 7.685, 14.506], [10.176, 8.088, 12.164], [2.393, 1.571, 15.413], [10.248, 4.417, 13.014], [6.536, 1.579, 16.638], [5.447, 9.495, 14.576], [0.135, 9.802, 19.981], [5.414, 6.047, 17.529], [8.498, 1.135, 15.695], [3.6, 7.444, 15.502], [4.871, 0.506, 15.016], [2.324, 1.93, 18.505], [0.115, 0.153, 17.66], [6.475, 4.419, 14.465]]}, "structure_after_r2SCAN": {"cell_angstrom": [10.5, 10.5, 29.0], "elements": "Si O O Si O O O O O O O O O O Si O O O O Si O Si O Si O O O Si O O Si O Si Si O O O O O Si O O Si Si Si Si Si O O O O O O Si Si O O O Si Si Si Si O O O O O O Si Si O O O O O Hf O O Hf Hf O O O Hf Hf O Hf O Hf O O Hf O O O O O O O O O O Hf Hf O Hf O Hf Hf Hf O O Hf O O O O O O O O Hf O O O O O O Hf O O Hf O Hf Hf O Hf O Hf Hf Hf O O O O O Be Ce O Be Ce O O Ce Ce Be O O O Be O O O O", "tags": "01100000110010110111111101010010011001101110101111100110110000110000011012222112121222122211122222122121112111112111221112112121122211112221212211111111111111111111", "positions_angstrom": [[5.218, 5.362, 8.218], [2.336, 8.025, 12.361], [8.361, 3.802, 9.698], [4.324, 3.213, 6.329], [1.137, 1.319, 6.144], [6.629, 0.207, 6.347], [0.399, 10.289, 8.299], [4.559, 6.758, 7.659], [0.415, 4.398, 9.887], [2.866, 1.034, 12.934], [2.836, 3.386, 5.687], [2.194, 7.564, 6.874], [1.015, 8.285, 10.044], [7.838, 1.337, 8.464], [1.006, 2.891, 9.461], [9.096, 6.28, 10.378], [4.456, 1.588, 6.457], [9.004, 8.957, 9.934], [5.57, 6.858, 12.049], [8.196, 1.545, 12.644], [5.262, 5.507, 9.794], [4.423, 9.818, 9.64], [3.545, 0.287, 10.555], [5.755, 3.388, 13.284], [0.028, 6.51, 5.726], [8.51, 0.162, 13.361], [10.154, 7.907, 7.88], [1.095, 8.69, 11.615], [5.563, 3.87, 5.453], [4.366, 4.037, 7.751], [2.351, 0.88, 11.445], [4.326, 9.26, 6.506], [7.028, 4.199, 6.154], [9.446, 4.99, 9.374], [8.653, 6.12, 13.492], [3.38, 8.829, 8.871], [7.637, 2.713, 6.363], [5.514, 8.982, 10.481], [4.258, 2.977, 13.719], [1.472, 2.885, 6.423], [3.412, 5.617, 11.808], [7.623, 8.171, 11.924], [5.976, 8.412, 11.929], [0.607, 7.782, 6.556], [2.676, 6.514, 12.979], [0.201, 0.11, 6.677], [8.921, 7.794, 11.074], [5.693, 4.208, 11.901], [1.117, 10.31, 11.583], [7.128, 4.018, 17.116], [5.537, 9.314, 13.122], [1.792, 2.91, 8.015], [9.182, 0.542, 6.366], [4.965, 5.541, 11.381], [8.576, 2.152, 9.643], [9.522, 5.233, 7.776], [6.723, 2.102, 13.112], [1.858, 2.26, 10.691], [10.381, 8.952, 9.112], [7.81, 1.194, 6.862], [5.103, 0.162, 6.899], [3.623, 8.076, 7.445], [10.157, 2.023, 9.318], [8.133, 1.464, 11.013], [5.194, 0.178, 8.506], [0.514, 9.245, 5.842], [6.644, 5.122, 7.45], [0.252, 3.848, 5.95], [9.777, 5.136, 6.188], [3.493, 1.65, 14.302], [1.237, 5.78, 13.072], [8.309, 4.967, 5.467], [0.19, 7.44, 18.589], [5.122, 9.053, 21.614], [5.123, 6.334, 21.43], [1.625, 7.588, 23.011], [1.624, 6.335, 21.43], [6.399, 10.702, 17.512], [8.611, 6.992, 19.214], [5.12, 2.333, 23.003], [4.591, 3.688, 16.318], [3.37, 1.04, 23.368], [3.311, 10.584, 19.859], [6.871, 10.171, 21.9], [-0.128, 4.926, 21.917], [1.619, 3.808, 21.621], [3.54, 3.799, 18.015], [6.868, 3.48, 23.437], [8.618, 2.333, 23.005], [8.621, 3.811, 21.624], [6.908, 10.182, 19.874], [8.465, 3.979, 18.734], [4.893, 2.238, 18.445], [6.87, 8.735, 23.433], [1.615, 1.085, 21.416], [8.625, 6.339, 21.436], [8.618, 1.086, 21.416], [1.623, 9.055, 21.613], [2.923, 7.592, 19.192], [-0.131, 3.48, 23.439], [5.12, 1.082, 21.415], [10.013, 3.533, 17.397], [3.371, 4.923, 21.91], [1.536, 0.795, 19.172], [9.809, 9.773, 15.395], [0.058, 5.382, 16.621], [3.373, 8.737, 23.432], [1.549, 6.149, 19.339], [0.321, 8.886, 16.986], [6.021, 5.294, 16.129], [6.713, 7.56, 18.79], [1.822, 5.146, 17.574], [5.122, 7.587, 23.012], [3.428, 5.046, 19.744], [7.136, 9.644, 15.276], [4.664, 8.923, 18.291], [6.868, 1.038, 23.372], [3.375, 6.292, 23.384], [8.824, 5.813, 17.675], [2.307, 8.021, 16.521], [-0.288, 5.101, 19.787], [3.372, 10.171, 21.896], [7.205, 5.172, 19.767], [7.965, 2.082, 18.707], [6.872, 6.292, 23.39], [1.912, 9.823, 17.934], [8.622, 9.058, 21.622], [4.779, 8.634, 15.647], [8.63, 10.741, 18.915], [5.122, 3.807, 21.618], [-0.12, 6.292, 23.393], [1.618, 2.333, 23.004], [10.209, 7.225, 15.798], [5.153, 10.911, 19.206], [6.313, 8.687, 16.966], [7.045, 7.029, 15.886], [-0.127, 10.173, 21.898], [-0.133, 1.038, 23.373], [8.624, 7.59, 23.018], [4.831, 6.913, 19.324], [6.871, 4.925, 21.915], [8.711, 8.893, 17.95], [3.369, 3.481, 23.433], [-0.124, 8.736, 23.432], [3.436, 6.715, 14.362], [0.058, 4.226, 15.014], [2.983, 8.646, 17.901], [0.048, 2.037, 15.891], [9.379, 2.629, 12.995], [8.393, 10.647, 14.95], [8.606, 8.01, 14.46], [10.14, 8.097, 12.16], [2.194, 1.9, 15.249], [10.001, 4.68, 12.932], [6.28, 2.053, 16.41], [5.381, 9.725, 14.598], [-0.164, 10.344, 19.869], [4.762, 5.893, 17.64], [8.324, 1.574, 15.67], [3.437, 7.8, 15.486], [4.701, 0.75, 14.97], [2.116, 2.474, 18.319], [-0.16, 0.688, 17.593], [6.408, 4.294, 14.446]]}, "run_times": ["melt and quench of 2 cells with the learned potential PET-MAD, 64 runs (164 atoms): 2,115 to 5,025 s each on 4 vCPUs (AMD EPYC, Intel Xeon).", "r²SCAN relaxation, 128 runs (164 atoms): 393 to 2,494 s each on 16 vCPUs (AMD EPYC, Intel Xeon).", "HSE06 single point, 4 runs (164 atoms): 397 to 763 s each on 16 vCPUs (AMD EPYC)."]}